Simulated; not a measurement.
{"case": "Al in place of Si at the interface of Ti(0001) on 4H-SiC(0001)", "method": "The results below are calculated by density functional theory, and not measured. Each follows the name of its functional. The learned potential PET-MAD relaxed 61 starting structures. From its lowest and displacements of the best, r²SCAN in our DFT code (PAW, 500 eV, Gaussian smearing of 0.1 eV) relaxed 13 to 0.02 eV/Å on a shifted 4×4 k-mesh, and gave the listed sites' values on 8×8. The slab has a dipole correction. Its two ends are held, at the distance that PET-MAD's relaxation or else the clean cell gave, unless r²SCAN's stress across it was over 0.3 GPa and so reset that. HSE06, also in our DFT code, ran on the whole cell at r²SCAN's structures. Its value is its difference from r²SCAN on 5×5, added to r²SCAN's. Taking that on 4×4 instead moves the energies and shifts that are given by up to 0.01 eV. For 2 of HSE06's sites our DFT code warned that a state with a gap or unpaired electrons might lie lower, which wasn't pursued. Band edges are the bulk crystal's in the same functional, placed in the cell by the potential at its atoms. For the lower density, only each region's lowest site, and any undistorted rival of a distorted one, were relaxed again by r²SCAN in a wider cell, with spin where they had it and values on 3×3. The meshes leave a change of under about 0.03 eV between the densities unresolved. A site has spin only where a moment is given. Nothing has spin–orbit coupling.", "check_against_measurements": "Too few measurements were found to check this method on compounds: r²SCAN missed 5 measured shifts of the barrier, all but one by hydrogen at an unknown density, by 0.06 eV (root mean square), against 0.14 eV for guessing no change. At contacts on Si and Ge the same method failed its checks of both segregation energies and shifts. No measurement tested a segregation or partition energy at a contact on a compound, which site is lowest, the barriers themselves, or any value in HSE06 or at the lower density.", "numerical_checks": "In 24 cases at contacts, r²SCAN single points in VASP came within 0.08 eV of our DFT code's for one segregation energy each and any shift, and a finer k-mesh moved those by up to 0.04 eV. A longer search found no lower site for that energy but for a form of Se in Si that only a dense sheet can take. A slab thinner by a fifth moved four dopants' energies at one contact by up to 0.07 eV from the semiconductor's interior and 0.13 eV from the metal's.", "limits": "This is one ordered interface at 0 K, with one dopant atom in each cell. It has no steps, dislocations, vacancies, clusters or second phases, which can dominate a real sample, and nothing tests whether so much of the dopant would dissolve.", "interface": "Calculated figures here are r²SCAN's, unless another method is named. Ti (hcp, space group P6_3/mmc, with a = 2.93 and c = 4.64 Å before straining) is laid with its (0001) face on 4H-SiC(0001), and its [1 0 −1 0] direction along the semiconductor's [1 0 −1 0]. The semiconductor has r²SCAN's own lattice, and the contact is strained to fit it, by +4.9% both along that direction and across it. That leaves it under a mean tension of 5.9 GPa, which a relaxed film lacks. That stress lowers a dopant's energy inside the contact by about 0.18 eV for each 5 Å³ that it adds, and does the opposite for one that shrinks the crystal. This orientation was picked because it fits a small cell, and needn't be the one in which a real film grows. The 4H-SiC ends in a plane of 4 Si. The next plane has 4 Ti, and the one over it 4 Ti. The bonds from the semiconductor to the contact, up to 1.2 times the sum of the covalent radii, are 12 Si–Ti of 2.66 Å and 4 C–Ti of 2.61 Å. The slab has 23 Å of the semiconductor under 16 Å of the contact. The contact's far face is held on the strained crystal's sites, and is covered by 4 hydrogen atoms, since it turned magnetic when bare. Hydrogen closes every bond of the semiconductor's far face. A thick or doped crystal would screen the semiconductor's polarisation, but this slab doesn't, so an electron's energy falls by 0.025 eV for each Å of depth. The learned potential PET-MAD searched over where the contact begins and how the two lie, with single atoms of Ti added or removed, and r²SCAN relaxed 3 of its lowest structures. The lowest of those was taken. Short anneals with that potential then found no lower arrangement of the same atoms. The search may have missed a lower structure, and kept only abrupt ones, so any mixing or further reaction of the two crystals is left out. The structure wasn't compared with a measured one.", "definitions": "The segregation energy is that of the cell with Al on the lowest site found at the interface, less that with it on the lowest found in one side's interior, both in place of Si. It is negative where the dopant prefers the interface, which reaches from about 3.7 Å under the boundary to 4.3 Å over it. The boundary is the height at which 4H-SiC, below, meets Ti. The energies in sites count from that lowest site at the interface. Every cell is neutral and has one dopant, so in an interior too the dopants form a sheet. Its carriers can pass to the other side, 1 to 2 nm away, so that reference isn't a bulk crystal's at a set Fermi level. The shift is the doped cell's barrier for electrons less the clean cell's, from the electrostatic potential at the deep atoms of each side, so that it includes any band bending in the first 1 to 2 nm. The barrier for holes changes by as much the other way. A barrier lies between the Fermi level and a band edge of bulk 4H-SiC, and is negative where the Fermi level is in that band. It wasn't tried in place of C or Ti or as an interstitial, where it may lie lower.", "warnings": ["Inside 4H-SiC the dopant trades some charge with Ti, which lowers that reference by an amount that depends on its depth and density.", "Some of these results are doubtful; see the notes after them."], "dopant_density_in_1e14_per_cm2": 3.05, "segregation_energy_eV": {"from the interior of 4H-SiC": {"r2SCAN": -0.96, "HSE06": -1.22}}, "electron_barrier_shift_eV": {"r2SCAN": 1.24, "HSE06": 1.29}, "lowest_site_at_the_interface": {"relaxed_in": "r2SCAN", "place": "the third atomic layer of 4H-SiC", "sort": "in place of Si", "height_over_the_boundary_A": -3.5, "neighbours": "4 C at 1.93 to 2.07 Å", "replaces_atom": 58}, "barriers_eV": {"r2SCAN": {"clean": {"for electrons": 0.95, "for holes": 1.65}, "doped": {"for electrons": 2.19, "for holes": 0.41}}, "HSE06": {"clean": {"for electrons": 1.06, "for holes": 2.08}, "doped": {"for electrons": 2.35, "for holes": 0.79}}}, "at_a_lower_density_in_r2SCAN": {"dopant_density_in_1e14_per_cm2": 0.76, "segregation_energy_eV": {"from the interior of 4H-SiC": -0.47}, "electron_barrier_shift_eV": 0.32, "neighbours_at_the_interface": "4 C at 1.97 to 2.02 Å"}, "sites": [{"relaxed_in": "r2SCAN", "place": "the interior of 4H-SiC", "sort": "in place of Si", "height_over_the_boundary_A": -13.6, "neighbours": "4 C at 1.96 to 1.98 Å", "replaces_atom": 38, "counts_as_the_interface": false, "energy_eV": {"r2SCAN": 1.05}, "raises_the_upper_ends_levels_against_the_lowers_by_eV": {"r2SCAN": -2.01}}, {"relaxed_in": "r2SCAN", "place": "the interior of 4H-SiC", "sort": "in place of Si", "height_over_the_boundary_A": -11.0, "neighbours": "4 C at 1.96 to 1.99 Å", "replaces_atom": 40, "counts_as_the_interface": false, "energy_eV": {"r2SCAN": 0.96, "HSE06": 1.22}, "raises_the_upper_ends_levels_against_the_lowers_by_eV": {"r2SCAN": -1.97}}, {"relaxed_in": "r2SCAN", "place": "the fifth atomic layer of 4H-SiC", "sort": "in place of Si", "height_over_the_boundary_A": -6.0, "neighbours": "4 C at 1.94 to 2.02 Å", "replaces_atom": 56, "counts_as_the_interface": false, "energy_eV": {"r2SCAN": 0.56}, "raises_the_upper_ends_levels_against_the_lowers_by_eV": {"r2SCAN": -1.81}}, {"relaxed_in": "r2SCAN", "place": "the third atomic layer of 4H-SiC", "sort": "in place of Si", "height_over_the_boundary_A": -3.5, "neighbours": "4 C at 1.93 to 2.07 Å", "replaces_atom": 58, "counts_as_the_interface": true, "energy_eV": {"r2SCAN": 0.0, "HSE06": 0.0}, "electron_barrier_shift_eV": {"r2SCAN": 1.24, "HSE06": 1.29}}, {"relaxed_in": "r2SCAN", "place": "the first atomic layer of 4H-SiC", "sort": "in place of Si", "height_over_the_boundary_A": -1.0, "neighbours": "3 C at 1.92 Å and 3 Ti at 2.71 Å", "replaces_atom": 60, "counts_as_the_interface": true, "energy_eV": {"r2SCAN": 0.21}, "electron_barrier_shift_eV": {"r2SCAN": 0.43}}], "change_in_an_electrons_potential_energy": {"about": "In r²SCAN, with the dopant on that lowest site: the median over the other atoms in slices of 4 Å, against the deep atoms of 4H-SiC.", "height_over_the_boundary_A": [-24, -22, -18, -14, -10, -6, -2, 2, 7, 10, 13, 17], "eV": [0.0, 0.0, 0.0, 0.0, 0.0, 0.02, -0.94, -1.23, -1.24, -1.24, -1.24, -1.25]}, "structures": {"about": "Cartesian positions in Å, both relaxed in r²SCAN. The doped one has the lowest site at the interface, and began from PET-MAD's relaxed structure. Atoms count from 1.", "cell": [[6.1552, 0.0, 0.0], [-3.0776, 5.3306, 0.0], [0.0, 0.0, 55.9466]], "boundary_z": 31.84, "held_atoms": [1, 2, 9, 10, 17, 18, 25, 26, 33, 34, 35, 36, 100, 101, 105, 106, 110, 111, 115, 116, 117, 118, 119, 120], "clean": ["C 6.144 0.008 7.600", "Si 1.528 4.450 8.190", "C 1.528 4.450 10.075", "Si -0.011 3.562 10.710", "C -0.011 3.562 12.601", "Si 1.528 4.450 13.229", "C 1.528 4.450 15.113", "Si 6.144 0.008 15.748", "C 4.606 2.673 7.600", "Si 3.067 1.785 8.190", "C 3.067 1.785 10.075", "Si 1.528 0.896 10.710", "C 1.528 0.897 12.601", "Si 3.067 1.785 13.229", "C 3.067 1.785 15.113", "Si 4.606 2.674 15.748", "C 3.067 0.008 7.600", "Si -1.550 4.450 8.190", "C -1.550 4.450 10.075", "Si 3.067 3.562 10.710", "C 3.067 3.562 12.601", "Si -1.550 4.450 13.229", "C -1.550 4.450 15.113", "Si 3.067 0.008 15.748", "C 1.528 2.673 7.600", "Si -0.011 1.785 8.190", "C -0.011 1.785 10.075", "Si 4.606 0.896 10.710", "C 4.606 0.897 12.601", "Si -0.011 1.785 13.229", "C -0.011 1.785 15.113", "Si 1.528 2.674 15.748", "H 6.144 0.008 6.500", "H 4.606 2.673 6.500", "H 3.067 0.008 6.500", "H 1.528 2.673 6.500", "C 6.145 0.009 17.639", "Si 1.528 4.451 18.267", "C 1.529 4.451 20.152", "Si -0.010 3.562 20.786", "C 4.606 2.674 17.639", "Si 3.067 1.785 18.267", "C 3.067 1.786 20.152", "Si 1.529 0.897 20.786", "C 3.067 0.008 17.639", "Si -1.549 4.451 18.267", "C -1.549 4.451 20.152", "Si 3.067 3.562 20.786", "C 1.528 2.674 17.639", "Si -0.011 1.785 18.267", "C -0.010 1.786 20.152", "Si 4.606 0.897 20.786", "C -0.010 3.562 22.677", "Si 1.529 4.451 23.305", "C 1.530 4.451 25.190", "Si 6.146 0.009 25.825", "C 6.147 0.009 27.717", "Si 1.531 4.451 28.342", "C 1.532 4.451 30.221", "Si -0.007 3.562 30.856", "C 4.607 0.897 22.677", "Si -0.010 1.786 23.305", "C -0.009 1.786 25.190", "Si 1.530 2.674 25.825", "C 1.530 2.674 27.717", "Si -0.008 1.786 28.342", "C -0.007 1.786 30.221", "Si 4.610 0.897 30.856", "Ti 4.614 2.675 35.059", "Ti 3.082 1.785 37.312", "Ti -1.547 4.452 32.831", "Ti 3.076 0.009 35.059", "Ti -1.534 4.451 37.312", "Ti -0.008 1.787 32.831", "C 3.068 3.562 22.677", "Si -1.549 4.451 23.305", "C -1.548 4.451 25.190", "Si 3.068 0.009 25.825", "C 3.069 0.009 27.717", "Si -1.547 4.451 28.342", "C -1.546 4.451 30.221", "Si 3.071 3.562 30.856", "C 1.529 0.897 22.677", "Si 3.068 1.786 23.305", "C 3.068 1.786 25.190", "Si 4.607 2.674 25.825", "C 4.608 2.674 27.717", "Si 3.069 1.786 28.342", "C 3.071 1.786 30.221", "Si 1.532 0.897 30.856", "Ti 1.537 2.675 35.059", "Ti 0.005 1.785 37.312", "Ti 1.531 4.452 32.831", "Ti 6.153 0.009 35.059", "Ti 1.543 4.451 37.312", "Ti 3.069 1.787 32.831", "Ti 0.003 0.012 39.539", "Ti 1.542 4.457 41.777", "Ti -0.004 0.022 43.997", "Ti 1.534 4.468 46.282", "Ti -0.005 0.026 48.515", "Ti -1.536 2.678 39.539", "Ti 3.081 1.792 41.777", "Ti -1.543 2.688 43.997", "Ti 3.073 1.803 46.282", "Ti -1.544 2.692 48.515", "Ti 3.080 0.012 39.539", "Ti -1.536 4.457 41.777", "Ti 3.073 0.022 43.997", "Ti -1.544 4.468 46.282", "Ti 3.073 0.026 48.515", "Ti 1.542 2.678 39.539", "Ti 0.003 1.792 41.777", "Ti 1.535 2.688 43.997", "Ti -0.005 1.803 46.282", "Ti 1.534 2.692 48.515", "H 3.073 3.580 49.447", "H 4.612 0.915 49.447", "H -0.005 3.580 49.447", "H 1.534 0.915 49.447"], "doped": ["C 6.144 0.008 7.636", "Si 1.528 4.450 8.226", "C 1.529 4.450 10.110", "Si -0.009 3.562 10.745", "C -0.008 3.561 12.636", "Si 1.531 4.450 13.263", "C 1.532 4.450 15.147", "Si 6.149 0.008 15.782", "C 4.606 2.673 7.636", "Si 3.067 1.785 8.226", "C 3.068 1.785 10.110", "Si 1.530 0.896 10.745", "C 1.531 0.896 12.636", "Si 3.070 1.784 13.263", "C 3.071 1.785 15.147", "Si 4.610 2.673 15.782", "C 3.067 0.008 7.636", "Si -1.550 4.450 8.226", "C -1.548 4.450 10.110", "Si 3.068 3.561 10.745", "C 3.070 3.561 12.636", "Si -1.547 4.450 13.263", "C -1.546 4.450 15.147", "Si 3.071 0.008 15.782", "C 1.528 2.673 7.636", "Si -0.011 1.785 8.226", "C -0.010 1.785 10.110", "Si 4.607 0.896 10.745", "C 4.609 0.896 12.636", "Si -0.008 1.784 13.263", "C -0.007 1.785 15.147", "Si 1.532 2.673 15.782", "H 6.144 0.008 6.536", "H 4.606 2.673 6.536", "H 3.067 0.008 6.536", "H 1.528 2.673 6.536", "C 6.150 0.008 17.672", "Si 1.534 4.451 18.299", "C 1.535 4.451 20.183", "Si -0.003 3.562 20.819", "C 4.611 2.674 17.673", "Si 3.072 1.785 18.300", "C 3.074 1.785 20.185", "Si 1.535 0.897 20.819", "C 3.072 0.008 17.672", "Si -1.544 4.451 18.300", "C -1.543 4.450 20.185", "Si 3.074 3.562 20.819", "C 1.533 2.674 17.672", "Si -0.005 1.785 18.300", "C -0.004 1.785 20.185", "Si 4.613 0.896 20.819", "C -0.002 3.562 22.709", "Si 1.536 4.450 23.342", "C 1.537 4.450 25.231", "Si 6.157 0.009 25.863", "C 6.199 0.034 27.738", "Al 1.538 4.451 28.369", "C 1.538 4.453 30.440", "Si -0.018 3.553 30.859", "C 4.614 0.895 22.709", "Si -0.003 1.785 23.335", "C -0.003 1.785 25.219", "Si 1.537 2.669 25.863", "C 1.538 2.622 27.738", "Si 0.019 1.774 28.312", "C 0.004 1.786 30.261", "Si 4.617 0.921 30.859", "Ti 4.621 2.677 35.090", "Ti 3.079 1.790 37.325", "Ti -1.537 4.444 32.852", "Ti 3.085 0.010 35.071", "Ti -1.535 4.459 37.325", "Ti -0.006 1.793 32.854", "C 3.074 3.562 22.709", "Si -1.541 4.449 23.335", "C -1.540 4.448 25.218", "Si 3.073 0.009 25.863", "C 3.032 0.035 27.738", "Si -1.540 4.473 28.312", "C -1.539 4.457 30.263", "Si 3.096 3.554 30.858", "C 1.536 0.896 22.710", "Si 3.076 1.785 23.335", "C 3.077 1.785 25.218", "Si 4.615 2.673 25.843", "C 4.615 2.674 27.756", "Si 3.057 1.775 28.312", "C 3.075 1.786 30.263", "Si 1.539 0.900 30.863", "Ti 1.543 2.678 35.072", "Ti 0.006 1.790 37.324", "Ti 1.540 4.453 32.789", "Ti 6.158 0.011 35.072", "Ti 1.543 4.456 37.312", "Ti 3.088 1.793 32.852", "Ti 0.002 0.017 39.551", "Ti 1.540 4.462 41.782", "Ti -0.006 0.026 44.002", "Ti 1.534 4.469 46.282", "Ti -0.005 0.026 48.515", "Ti -1.537 2.683 39.552", "Ti 3.078 1.797 41.785", "Ti -1.545 2.691 44.003", "Ti 3.073 1.803 46.282", "Ti -1.544 2.692 48.515", "Ti 3.080 0.017 39.552", "Ti -1.538 4.462 41.785", "Ti 3.072 0.026 44.002", "Ti -1.544 4.469 46.282", "Ti 3.073 0.026 48.515", "Ti 1.541 2.682 39.551", "Ti 0.000 1.797 41.785", "Ti 1.532 2.691 44.002", "Ti -0.005 1.803 46.282", "Ti 1.534 2.692 48.515", "H 3.073 3.580 49.447", "H 4.612 0.915 49.447", "H -0.005 3.580 49.447", "H 1.534 0.915 49.447"]}, "notes_on_the_results": {"warnings": ["The clean cell has a built-in field, so its band edges are followed to the boundary, and in r²SCAN its barriers change by 0.02 eV for each Å by which that is placed differently.", "In r²SCAN a site about halfway to the interior of 4H-SiC differs from the like site there by −0.40 eV, so that reference depends on its depth or its neighbours.", "In r²SCAN the segregation energy from 4H-SiC changes by +0.49 eV at the lower density, so the main value isn't a lone dopant's."]}, "run_times": ["r²SCAN relaxation in our DFT code, 14 runs (120 atoms): 167 to 388 s each on 16 vCPUs (AMD EPYC).", "search of the dopant's sites with the learned potential PET-MAD (120 atoms): 257 s on 16 vCPUs (AMD EPYC).", "r²SCAN single point in our DFT code, 16 runs (120 atoms): 89 to 408 s each on 16 vCPUs (AMD EPYC).", "HSE06 single point in our DFT code, 5 runs (120 atoms): 208 to 607 s each on 32 vCPUs (AMD EPYC, Intel Xeon).", "run in our DFT code that needed a larger machine (120 atoms): 745 s on 32 vCPUs (AMD EPYC).", "run in our DFT code that needed a larger machine (120 atoms): 298 s on 60 vCPUs (AMD EPYC).", "HSE06 single point in our DFT code (120 atoms): 261 s on 60 vCPUs (AMD EPYC).", "r²SCAN relaxation in our DFT code, 3 runs (480 atoms): 293 to 823 s each on 32 vCPUs (AMD EPYC).", "r²SCAN single point in our DFT code, 3 runs (480 atoms): 290 to 738 s each on 32 vCPUs (AMD EPYC).", "r²SCAN band edges of a bulk crystal in our DFT code, 2 runs (8 atoms): 7 s each on 16 vCPUs (AMD EPYC).", "HSE06 band edges of a bulk crystal in our DFT code (8 atoms): 13 s on 16 vCPUs (AMD EPYC)."]}